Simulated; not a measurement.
{"formula": "ZnP4O11", "space_group": "P-1", "property": "surface energy and band edges", "of": {"face": "(0 1 0)", "termination": "half a plane of O, with O at 0.13 Å, half a plane of O at 0.56 Å and P2O2 at 1.05 Å beneath it as cut"}, "method": {"name": "r²SCAN on a slab, with HSE06 for the band edges that are marked so", "program": "dft", "known_error": "In our tests on ten faces, ionisation energies were on average 0.4 eV off in HSE06 and 0.8 in r²SCAN, and up to 1.1 and 1.7 too low (MgO), and seven faces' affinities 0.3 and 0.4 eV off on average, and up to 0.9 and 1.2; the surface energy is untested."}, "notes": ["The cut parts groups that share a corner in the crystal, and leaves the bridging O on only one of them. Such a face may bond again in a way that wasn't found, and lie much lower.", "The band edges are the crystal's own, and leave out the face's states in the gap.", "The cut isn't flat, but goes round some atoms.", "The cut breaks 4.3 Zn–O (2.04 to 2.21 Å) and 2.2 P–O (1.64 Å) bonds per nm², for the two new faces together.", "The slab is bare and stoichiometric. A learned potential (PET-OMat) chose its cut and starting positions, from which r²SCAN relaxed it, with its middle held. A reconstruction may have been missed.", "The remaining notes are on the crystal's structure and ground state.", "The gap in r²SCAN is typically 20 to 30% too narrow, by our tests."], "caution": "Some of these results are doubtful; see the notes after them.", "values": {"surface_energy_J_per_m2": 0.55, "ionisation_energy_eV": 9.84, "electron_affinity_eV": 4.31, "ionisation_energy_hse06_eV": 10.86, "electron_affinity_hse06_eV": 3.96, "gap_at_face_eV": 4.36, "filled_surface_states_above_valence_top_eV": 1.16, "tensile_surface_stress_averaged_over_directions_N_per_m": 0.4, "outer_atoms_move_out_from_slab_middle_A": {"O": -0.38}}, "structure": {"cell": {"a": 9.141, "b": 9.206, "c": 10.617, "alpha": 109.11, "beta": 108.18, "gamma": 90.89}, "sites": [["Zn", "2i", 0.2275, 0.2717, 0.0026], ["Zn", "2i", 0.2551, 0.7827, 0.5209], ["P", "2i", 0.091, 0.4504, 0.2538], ["P", "2i", 0.0957, 0.2282, 0.4102], ["P", "2i", 0.0945, 0.9025, 0.2581], ["P", "2i", 0.2387, 0.5752, 0.8864], ["P", "2i", 0.2626, 0.915, 0.0561], ["P", "2i", 0.4136, 0.1104, 0.7871], ["P", "2i", 0.4332, 0.2482, 0.5728], ["P", "2i", 0.4436, 0.5887, 0.7251], ["O", "2i", 0.032, 0.7577, 0.5341], ["O", "2i", 0.0579, 0.1942, 0.8096], ["O", "2i", 0.0779, 0.0841, 0.2746], ["O", "2i", 0.0801, 0.3387, 0.1131], ["O", "2i", 0.0873, 0.5252, 0.7523], ["O", "2i", 0.1397, 0.3671, 0.371], ["O", "2i", 0.1842, 0.8582, 0.1446], ["O", "2i", 0.1901, 0.6011, 0.322], ["O", "2i", 0.1937, 0.033, 1.0011], ["O", "2i", 0.2028, 0.9101, 0.3968], ["O", "2i", 0.2424, 0.5133, 0.9975], ["O", "2i", 0.25, 0.2272, 0.531], ["O", "2i", 0.2614, 0.7594, 0.9334], ["O", "2i", 0.2904, 0.9825, 0.6898], ["O", "2i", 0.3176, 0.643, 0.6324], ["O", "2i", 0.3703, 0.5262, 0.8222], ["O", "2i", 0.3899, 0.2361, 0.9053], ["O", "2i", 0.4059, 0.3147, 0.1881], ["O", "2i", 0.437, 0.9678, 0.1491], ["O", "2i", 0.4816, 0.4268, 0.6314], ["O", "2i", 0.4866, 0.1936, 0.7021], ["O", "2i", 0.4963, 0.1735, 0.4602]], "relaxed_in": "r²SCAN", "starting_structure": "a calculated one from the Materials Project", "slab": {"atoms": 192, "thickness_A": 25.9, "surface_cell": {"a": 9.14, "b": 10.62, "gamma": 71.8}}}, "ground_state": {"method": "r²SCAN", "program": "dft", "energy_above_hull_meV_per_atom": 0, "magnetic_order": "none"}, "notes_on_the_results": {"notes": ["Relaxing moves P atoms by up to 1.3 Å, so the values are of a face that has rearranged, and may no longer end as it was cut.", "The surface energy isn't converged with thickness: a thinner slab gives 0.66 J/m².", "The surface stress isn't converged with thickness: a thinner slab gives 0.8 N/m.", "Another cut of this face gives 0.73 J/m²."]}, "run_times": {"this_property": ["The learned potential PET-OMat, first guess at the structure, which DFT may not use (64 atoms): 20 s on 4 vCPUs (Intel Xeon).", "The learned potential PET-OMat, screening and relaxations of candidate slabs, 4 runs: from 5.8 min (at most 128 atoms, 1 face) to 40 min (at most 128 atoms, 12 faces) on 16 vCPUs (AMD EPYC), summing to 79 min.", "r²SCAN relaxation in a fixed cell, 7 runs (4 k-points, cell with vacuum): from 52 s (128 atoms, 9 steps) to 7.6 min (192 atoms, 12 steps) on 16 vCPUs, summing to 22 min.", "r²SCAN relaxation in a fixed cell (128 atoms, 4 k-points, cell with vacuum, 9 steps): 8 s on one H100 GPU.", "r²SCAN single point, 3 runs: from 43 s (64 atoms, 18 k-points) to 1.7 min (128 atoms, 6 k-points, cell with vacuum) on 4 vCPUs, summing to 3.3 min.", "r²SCAN single point, 11 runs: from 17 s (64 atoms, 3×3×3 k-mesh) to 2.2 min (192 atoms, 9 k-points, cell with vacuum) on 16 vCPUs, summing to 11 min.", "r²SCAN single point with band energies, 6 runs: from 12 s (64 atoms, 8 k-points, bands at 1 k-point) to 6.4 min (192 atoms, 6 k-points, bands at 14 k-points, cell with vacuum) on 16 vCPUs, summing to 20 min.", "HSE06 single point with band energies (64 atoms, 8 k-points, bands at 2 k-points): 62 s on 32 vCPUs (Intel Xeon).", "HSE06 single point, 3 runs (128 atoms, 4 k-points, cell with vacuum): 2.2 to 4.4 min each on 16 vCPUs, summing to 10 min.", "Together these used 39 vCPU-hours and 8 s of an H100.", "These runs were for 4 cuts of its faces together."]}}